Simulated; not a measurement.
{"material": "Cu(111) on Si₂N₂O(010) (sinoite structure)", "family": "metal films on covalent crystals", "design": {"metal": "Cu(111)", "substrate": "Si2N2O(010)"}, "interface": "Cu(111) on Si₂N₂O(010) (sinoite structure)", "metal_structure": "fcc", "model": "A clean film on a clean face, at 0 K. It is strained to a common cell with at least six of its atoms to a layer, and never to a smaller one or a multiple of that, even where the two lattices match, so it usually meets the face at many different sites. The work of adhesion is the work to part them, or twice the metal's surface energy if that is less. The contact angle follows from it by the Young–Dupré equation.", "method": "r²SCAN+rVV10 with PAW at 450 eV, in the DFT code. The learned potential PET-MAD searched for the face's reconstruction and the film's placing, and DFT relaxed the lowest that it found, with the ceramic's lower half held and the film's outer layers rigid. There is no dipole correction. Each material's crystal and surface energy, and an insulator's band edges, were calculated once beforehand, and aren't among this design's timed runs.", "check_against_measurements": {"summary": "This method failed its check. The work of adhesion was compared with published wetting, mostly read at second hand. Nearly all is of liquid drops, whose works were divided by 0.78, the median ratio of the liquids' measured tensions to the calculated surface energies. On 27 pairs, changes were 0.65 J/m² off, where 0.45 was allowed and predicting none gives 0.61, and the values were 0.7 J/m² too high on average, perhaps because the measured faces were oxidised. Changes of metal on one crystal were 0.44 off, against 0.70, and changes of crystal 0.92, against 0.36. The angle was not scored, and the height and the barrier are unchecked. Only six of the listed crystals were compared, and no film of Sb, Bi or a compound.", "properties": {}}, "caution": "Some of these results are doubtful; see the notes after them.", "work_of_adhesion_J_per_m2": 1.75, "work_to_part_J_per_m2": 1.75, "work_to_part_before_sides_relax_J_per_m2": 3.21, "work_to_part_by_PET_MAD_J_per_m2": 1.39, "given_back_as_sides_relax_J_per_m2": {"film": 0.36, "ceramic": 1.1}, "contact_angle_degrees": 93, "metal_surface_energy_J_per_m2": 1.85, "ceramic_surface_energy_mean_of_both_faces_J_per_m2": 2.42, "first_layer_above_highest_ceramic_atom_angstrom": 1.77, "first_layer_to_nearest_ceramic_atom": {"Cu–N": {"least_angstrom": 2.01, "mean_angstrom": 2.71, "film_atoms": 8, "film_atoms_near_the_least": 3, "near_means_within_angstrom": 0.35}, "Cu–Si": {"least_angstrom": 2.46, "mean_angstrom": 2.81, "film_atoms": 8, "film_atoms_near_the_least": 5, "near_means_within_angstrom": 0.35}, "Cu–O": {"least_angstrom": 2.62, "mean_angstrom": 3.26, "film_atoms": 8, "film_atoms_near_the_least": 3, "near_means_within_angstrom": 0.35}}, "in_the_top_angstrom_of_a_cell_of_the_bare_face": "2 N, 2 O and 2 Si", "area_angstrom2": 43.0, "film_principal_strains": [0.0166, -0.0379], "angle_as_laid_between_film_shortest_in_plane_bond_and_face_shortest_repeat_degrees": 0.0, "k_mesh": [5, 3, 1], "electron_barrier_with_HSE06_edges_eV": 4.14, "ceramic_HSE06_gap_on_its_mesh_eV": 6.68, "barrier_range_over_the_middle_atoms_eV": 0.28, "barrier_definition": "The bulk's HSE06 conduction edge, lined up on the electrostatic potential at the slab's middle atoms, less the slab's r²SCAN+rVV10 Fermi level. The range is the span of those atoms' line-ups. That span is between single sites of a thin, relaxed slab, and isn't the mean's error. In 173 test designs the innermost atoms alone moved the mean by at most about 0.25 eV.", "bulk_HSE06_and_r2SCAN_edges_seconds_on_16_CPUs": 11, "crystals": ["Si₂N₂O is indexed in Cmc21, with a = 8.867 Å, b = 5.481 Å, c = 4.845 Å, as DFT relaxed it. It started from the Crystallography Open Database's entry 2000185, which PET-MAD relaxed first."], "structure_relaxed_by_PET_MAD": {"cell_angstrom": [[0.0, 4.845, 0.0], [-8.867, 0.0, 0.0], [0.0, 0.0, 25.887]], "elements": ["N", "N", "Si", "Si", "O", "O", "Si", "Si", "N", "N", "N", "N", "Si", "Si", "O", "O", "Si", "Si", "N", "N", "N", "N", "Si", "Si", "O", "O", "Si", "Si", "N", "N", "Cu", "Cu", "Cu", "Cu", "Cu", "Cu", "Cu", "Cu", "Cu", "Cu", "Cu", "Cu", "Cu", "Cu", "Cu", "Cu", "Cu", "Cu", "Cu", "Cu", "Cu", "Cu", "Cu", "Cu", "Cu", "Cu", "Cu", "Cu", "Cu", "Cu", "Cu", "Cu"], "positions_angstrom": [[-6.323, 4.122, 5.5], [-2.544, 4.122, 5.5], [-5.902, 2.63, 5.893], [-2.966, 2.63, 5.892], [-4.434, 2.021, 5.568], [-0.0, 4.723, 6.425], [-7.265, 4.827, 6.689], [-1.602, 4.827, 6.689], [-6.849, 1.662, 6.904], [-2.018, 1.662, 6.904], [-1.917, 4.1, 8.267], [-6.95, 4.1, 8.267], [-1.562, 2.424, 8.415], [-7.304, 2.424, 8.415], [0.0, 2.158, 8.77], [-4.433, 4.578, 9.088], [-2.878, -0.003, 9.481], [-5.987, -0.002, 9.481], [-2.54, 1.68, 9.628], [-6.325, 1.681, 9.626], [-6.281, 4.099, 11.022], [-2.585, 4.096, 11.023], [-6.007, 2.408, 11.17], [-2.861, 2.406, 11.172], [-4.434, 2.1, 11.584], [0.0, 4.564, 11.517], [-7.366, -0.0, 12.143], [-1.499, -0.004, 12.145], [-7.08, 1.696, 12.305], [-1.792, 1.692, 12.31], [-8.874, 4.642, 14.305], [-15.599, 3.505, 14.129], [-13.309, 4.68, 14.235], [-11.016, 3.503, 14.138], [-8.87, 7.232, 13.149], [-15.521, 5.924, 14.211], [-13.307, 7.132, 14.219], [-11.099, 5.923, 14.211], [-9.67, 5.919, 16.27], [-16.317, 4.706, 16.284], [-14.119, 5.916, 16.258], [-11.88, 4.703, 16.245], [-9.678, 3.47, 16.277], [-16.36, 7.126, 16.231], [-14.137, 3.479, 16.235], [-11.884, 7.129, 16.249], [-10.471, 7.12, 18.331], [-8.254, 5.909, 18.331], [-14.904, 7.12, 18.331], [-12.688, 5.909, 18.331], [-10.471, 4.698, 18.331], [-8.254, 3.486, 18.331], [-14.904, 4.698, 18.331], [-12.688, 3.486, 18.331], [-8.993, 4.698, 20.387], [-15.643, 3.486, 20.387], [-13.426, 4.698, 20.387], [-11.21, 3.486, 20.387], [-8.993, 7.12, 20.387], [-15.643, 5.909, 20.387], [-13.426, 7.12, 20.387], [-11.21, 5.909, 20.387]]}, "structure_relaxed_by_DFT": {"cell_angstrom": [[0.0, 4.845, 0.0], [-8.867, 0.0, 0.0], [0.0, 0.0, 25.887]], "elements": ["N", "N", "Si", "Si", "O", "O", "Si", "Si", "N", "N", "N", "N", "Si", "Si", "O", "O", "Si", "Si", "N", "N", "N", "N", "Si", "Si", "O", "O", "Si", "Si", "N", "N", "Cu", "Cu", "Cu", "Cu", "Cu", "Cu", "Cu", "Cu", "Cu", "Cu", "Cu", "Cu", "Cu", "Cu", "Cu", "Cu", "Cu", "Cu", "Cu", "Cu", "Cu", "Cu", "Cu", "Cu", "Cu", "Cu", "Cu", "Cu", "Cu", "Cu", "Cu", "Cu"], "positions_angstrom": [[-6.323, 4.122, 5.5], [-2.544, 4.122, 5.5], [-5.902, 2.63, 5.893], [-2.966, 2.63, 5.892], [-4.434, 2.021, 5.568], [-0.0, 4.723, 6.425], [-7.265, 4.827, 6.689], [-1.602, 4.827, 6.689], [-6.849, 1.662, 6.904], [-2.018, 1.662, 6.904], [-1.917, 4.1, 8.267], [-6.95, 4.1, 8.267], [-1.562, 2.424, 8.415], [-7.304, 2.424, 8.415], [0.0, 2.158, 8.77], [-4.433, 4.567, 9.078], [-2.881, -0.008, 9.476], [-5.986, -0.008, 9.475], [-2.545, 1.675, 9.622], [-6.321, 1.676, 9.622], [-6.282, 4.09, 11.015], [-2.586, 4.089, 11.015], [-6.004, 2.403, 11.161], [-2.861, 2.402, 11.162], [-4.433, 2.09, 11.582], [-0.001, 4.61, 11.414], [-7.392, -0.014, 12.126], [-1.476, -0.016, 12.127], [-7.075, 1.682, 12.294], [-1.788, 1.681, 12.294], [-8.856, 4.704, 14.252], [-15.586, 3.574, 14.128], [-13.294, 4.748, 14.215], [-11.002, 3.575, 14.138], [-8.863, 7.202, 13.187], [-15.499, 6.002, 14.193], [-13.301, 7.201, 14.192], [-11.103, 6.006, 14.187], [-9.668, 5.965, 16.222], [-16.326, 4.757, 16.263], [-14.118, 5.969, 16.235], [-11.882, 4.758, 16.228], [-9.672, 3.516, 16.251], [-16.37, 7.174, 16.189], [-14.138, 3.533, 16.213], [-11.884, 7.183, 16.226], [-10.481, 7.162, 18.3], [-8.264, 5.95, 18.3], [-14.914, 7.162, 18.3], [-12.698, 5.95, 18.3], [-10.481, 4.739, 18.3], [-8.264, 3.528, 18.3], [-14.914, 4.739, 18.3], [-12.698, 3.528, 18.3], [-9.003, 4.739, 20.356], [-15.653, 3.528, 20.356], [-13.436, 4.739, 20.356], [-11.22, 3.528, 20.356], [-9.003, 7.162, 20.356], [-15.653, 5.95, 20.356], [-13.436, 7.162, 20.356], [-11.22, 5.95, 20.356]]}, "notes_on_the_results": {"warnings": ["The first layer has been pulled out of shape. For 1 of its 8 Cu, the nearest atom of the film's other layers is 3.29 Å away, against 2.50 Å as it was laid. Parting the film just behind that layer wasn't calculated."]}, "run_times": ["search of a film's placings with PET-MAD (62 atoms): 81 s on 16 vCPUs (AMD EPYC).", "r²SCAN+rVV10 relaxation of a slab, 5 runs (30 to 62 atoms): 21 to 244 s each on 16 vCPUs (AMD EPYC, Intel Xeon).", "r²SCAN+rVV10 levels of a slab (62 atoms): 85 s on 16 vCPUs (Intel Xeon)."]}